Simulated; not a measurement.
{"formula": "CdC4N2H4Cl2", "space_group": "C2/m", "property": "quasiparticle band gap", "method": {"name": "G₀W₀ from r²SCAN, without phonons or spin–orbit coupling, but for the values that name the coupling", "program": "dft", "known_error": "In our tests on 44 semiconductors without heavy atoms, none an oxide, G₀W₀ from r²SCAN missed the measured band gap by 0.15 eV on average, and was more often too wide."}, "notes": ["For the gap with spin–orbit coupling, each band edge is moved as the coupling moves it in r²SCAN.", "Excitons absorb light below this gap: in our calculations on halides by 0.1 eV in a network with a narrow gap, as in PbI₂, and by 0.5 to 2.3 eV where the gap is wide or the complexes are separate, as in NaCl, LiF and Cs₂TiBr₆.", "The DFT code gives the quasiparticle levels, and our own scripts extrapolate them in plane waves and k-points and interpolate them onto a denser mesh of k-points.", "Coordinates of k are in the reciprocal axes of the conventional cell."], "structure": {"cell": {"a": 11.722, "b": 7.524, "c": 3.725, "beta": 94.37}, "sites": [["Cd", "2a", 0, 0, 0], ["C", "8j", 0.0912, 0.4078, 0.9104], ["N", "4g", 0, 0.3164, 0], ["H", "8j", 0.1647, 0.3332, 0.8348], ["Cl", "4i", 0.1578, 0, 0.537]], "relaxed_in": "r²SCAN+rVV10", "starting_structure": "a measured one from the Crystallography Open Database"}, "values": {"band_gap_eV": 5.3, "gap_type": "indirect", "valence_top_at": "Γ", "conduction_bottom_at": "zone-boundary point k = (1, 0, −0.5)", "least_direct_gap_eV": 5.53, "least_direct_gap_at": "zone-boundary point k = (1, 0, −0.5)", "numerical_error_eV": 0.06, "quasiparticle_weight_at_valence_top": 0.79, "quasiparticle_weight_at_conduction_bottom": 0.8, "gap_between_the_same_states_in_r²SCAN_eV": 2.83, "gap_between_the_same_states_with_bare_exchange_eV": 11.5, "band_gap_with_spin_orbit_eV": 5.29, "least_direct_gap_with_spin_orbit_eV": 5.53}, "ground_state": {"method": "r²SCAN+rVV10", "program": "dft", "energy_above_hull_meV_per_atom": 196, "band_gap_eV": 2.82, "magnetic_order": "none"}, "notes_on_the_results": {"notes": ["G₀W₀ starts from r²SCAN without rVV10, whose gap on this structure is 2.83 eV.", "On 36 k-points, with the screening and the empty bands cut off at 100 eV, G₀W₀'s gap is an unconverged 5.15 eV. Extrapolating the mesh, from 16 and 36 points, changes that by 0.00 eV. Extrapolating the basis, by runs with harder PAW files and cutoffs of up to 260 eV on a coarser mesh, and by a remainder that is fitted to higher cutoffs in small cells, changes it by +0.15 eV. An edge lies between the mesh's points, where the correction is interpolated. The numerical error is about ±0.06 eV, mostly from the basis.", "Spin–orbit coupling changes r²SCAN's gap by under 0.02 eV."]}, "run_times": {"this_property": ["G₀W₀@r²SCAN quasiparticle energies with their ground state, 6 runs (13 atoms): from 6 s (3 k-points, 404 bands, 100 eV screening cutoff) to 27 s (3 k-points, 1,591 bands, 260 eV screening cutoff) on 4 vCPUs (Intel Xeon), summing to 97 s.", "r²SCAN+rVV10 single point with band energies (13 atoms, 54 k-points, bands at 14 k-points): 7 s on 4 vCPUs (Intel Xeon 6975P-C).", "r²SCAN single point, 2 runs (13 atoms): 7 s (54 k-points) and 14 s (240 k-points) on 4 vCPUs (AMD EPYC).", "r²SCAN single point with band energies (13 atoms, 54 k-points, bands at 118 k-points): 6 s on 16 vCPUs (AMD EPYC).", "r²SCAN single point with band energies, 2 runs (13 atoms, 54 k-points): 6 s (bands at 35 k-points) and 6 s (bands at 15 k-points) on 4 vCPUs (AMD EPYC).", "r²SCAN+SOC single point with band energies (13 atoms, 54 k-points, with a search for the band edges over many further k-points): 8 s on 16 vCPUs (Intel Xeon).", "Together these used 13 vCPU-minutes."]}}